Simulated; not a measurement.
{"formula": "BiMgO(AsO4)", "space_group": "P-1", "property": "electronic permittivity and Born charges", "method": {"name": "HSE06 perturbation theory, with the ions held, on the structure from r²SCAN", "program": "dft", "known_error": "In our tests of HSE06 on 19 crystals without moments, the electronic permittivity was typically 2% from the measured one, and at worst 35% too low."}, "notes": ["The indices and the reflectance, at normal incidence, hold well below the gap and above the vibrations, and the polarisability is by Clausius and Mossotti's relation. A single permittivity is a mean over directions, and the single index and the reflectance follow from the mean electronic permittivity. The principal indices are listed lowest first, and the birefringence is their spread.", "Tensors have x along a and y in the plane of a and b, and a Born tensor is that of the atom at its site's listed position, with a row for each direction of the field. An element's sites are numbered in the structure's order.", "The structure's stability wasn't tested in HSE06.", "The values leave out spin–orbit coupling.", "The remaining notes are on the crystal's structure and ground state.", "With spin–orbit coupling a gap in r²SCAN is usually too narrow, so it needn't be nearer the real one than the gap without."], "values": {"electronic_permittivity": 3.68, "refractive_index": 1.92, "principal_refractive_indices": [1.849, 1.91, 1.991], "birefringence": 0.143, "reflectance_below_the_gap": 0.099, "electronic_polarisability_Å3_per_formula_unit": 11.9, "electronic_permittivity_tensor": [[3.55, 0.23, -0.03], [0.23, 3.82, -0.06], [-0.03, -0.06, 3.66]], "born_charges_e": [{"site": "Bi", "mean": 4.05, "tensor": [[3.85, 0.81, -0.22], [1.11, 4.07, -0.18], [-0.44, 0.08, 4.24]]}, {"site": "Mg", "mean": 2.26, "tensor": [[2.57, -0.08, -0.17], [-0.27, 2.11, 0.13], [0.05, 0.16, 2.11]]}, {"site": "As", "mean": 3.68, "tensor": [[3.09, 0.77, 0.06], [0.1, 3.82, 0.06], [0.38, -0.48, 4.11]]}, {"site": "O1", "mean": -2.04, "tensor": [[-1.58, -0.25, -0.13], [-0.09, -1.32, 0.37], [-0.4, 0.66, -3.23]]}, {"site": "O2", "mean": -2.04, "tensor": [[-1.78, -0.61, 0.83], [-0.47, -2.14, 0.68], [0.91, 0.64, -2.2]]}, {"site": "O3", "mean": -2.21, "tensor": [[-2.17, -0.4, -0.18], [-0.16, -3.0, -0.24], [-0.23, -0.5, -1.46]]}, {"site": "O4", "mean": -1.71, "tensor": [[-1.97, 0.12, 0.15], [0.12, -1.4, -0.11], [0.17, 0, -1.77]]}, {"site": "O5", "mean": -1.98, "tensor": [[-2.01, -0.35, -0.35], [-0.34, -2.14, -0.7], [-0.43, -0.56, -1.8]]}]}, "structure": {"cell": {"a": 5.29, "b": 6.764, "c": 6.868, "alpha": 110.81, "beta": 107.95, "gamma": 95.86}, "sites": [["Bi", "2i", 0.0921, 0.2609, 0.0321], ["Mg", "2i", 0.331, 0.8656, 0.7295], ["As", "2i", 0.3425, 0.3161, 0.6127], ["O", "2i", 0.0814, 0.2751, 0.3742], ["O", "2i", 0.234, 0.1549, 0.7258], ["O", "2i", 0.2688, 0.9998, 0.0477], ["O", "2i", 0.3721, 0.7394, 0.4277], ["O", "2i", 0.4181, 0.5832, 0.7921]], "relaxed_in": "r²SCAN", "starting_structure": "a guess, made by putting other elements into another crystal's structure, and relaxing or resizing it with learned potentials"}, "ground_state": {"method": "r²SCAN", "program": "dft", "energy_above_hull_meV_per_atom": 0, "magnetic_order": "none"}, "notes_on_the_results": {"notes": ["The remaining notes are on the crystal's structure and ground state.", "Without spin–orbit coupling, a wide gap in r²SCAN of an oxide of Bi is typically within about 10% of the measured edge of absorption."]}, "run_times": {"this_property": ["HSE06 single point (16 atoms, 18 k-points): 11 s on 16 vCPUs (AMD EPYC).", "HSE06 DFPT permittivity and Born charges with their ground state (16 atoms, 18 k-points, further k-points of its own for the field's response): 68 s on 16 vCPUs (AMD EPYC).", "Together these used 21 vCPU-minutes."]}}